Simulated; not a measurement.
{"fragment": "CHCHCHC", "formula": "C4H3", "face": "Cu(111)", "about": "Part of a network of reactions for the thermal atomic layer deposition of Cu on itself. The slab was cut from the crystal at rev-vdW-DF2's lattice (a = 3.608 Å), and is 6.2 Å thick, with its lowest 50% of atoms held. In rev-vdW-DF2's tests of this slab with Cl, CO and an adatom, a finer k-mesh than the energies' moved an energy of adsorption by up to 0.02 eV (1.4%), a wider cell (where the site was the same) by 0.03 eV (2.2%), and more held layers by 0.04 eV (3.0%), where the percentages are of those energies' mean size.", "method": "Plane-wave PAW DFT. rev-vdW-DF2 made the structures and vibrations, from starts that learned potentials proposed, and r²SCAN+rVV10, optB88-vdW and RPBE are single points on those structures. optB88-vdW is close kin to rev-vdW-DF2, so their agreement shows little, and RPBE has no dispersion, so it binds large fragments too weakly. A star marks what is adsorbed. Each fragment is alone in its cell on a clean face, where a film that grows is crowded and rough. Energies are electronic, with no zero-point energy unless they say so. The slab is Cu64, with its lowest 32 atoms held, in a cell of 0.90 nm² by 22.5 Å, with a dipole correction. Its k-mesh is 2×2 shifted for structures and 4×4 shifted for energies, which are extrapolated from a Gaussian smearing of 0.2 eV. Each energy had a search for lower electronic states. rev-vdW-DF2's also tested for a magnet, and the other methods have spin only where it found one. Free molecules and solids were relaxed in rev-vdW-DF2 too, in cells and meshes of their own, and each method has one cutoff for them and the slab. Atoms count as bonded within 1.22 times the sum of their covalent radii plus 0.1 Å, and hollows of different stacking aren't told apart. Wavenumbers are with the slab held still, so by the reduced mass the stretch of a bond to one of its atoms is too low, by up to about half where that atom is much the lighter.", "search": "The learned potential PET-MAD relaxed 112 starts, which were made by docking it at random sites. It then tried 64 changes to the lowest. Another learned potential relaxed 144 more starts. DFT relaxed 5 of the proposed structures.", "known_errors": ["Against 9 binding energies of H, O and small molecules on Ru, Rh and Ir, derived from measurements, the mean absolute error was 0.33 eV (29% of the mean size) in rev-vdW-DF2, 0.49 (43%) in r²SCAN+rVV10, 0.33 (29%) in optB88-vdW and 0.29 (25%) in RPBE. In rev-vdW-DF2, all of them were too strong. RPBE's error is mostly that of NH₃ and two alkanes, which it binds too weakly or not at all. In rev-vdW-DF2, 7 differences between them of over 0.2 eV (0.61 on average) were 25% off, and 100% had the right sign. So rev-vdW-DF2 missed our pass mark (0.2 eV and 25%, with differences under 50% off and 85% right in sign). Trends between faces are barely tested. No measured case had a halogen, a precursor or a large ligand, or was on Mo or a compound.", "A random 75 early fragments were searched again, about three times as hard and from another seed. In rev-vdW-DF2 that found a state over 0.1 eV lower (3% of a mean formation energy) in 6 of them, by at most 0.8 eV. The larger ones among them had had about 50 to 65 starts on PET-MAD, where later ones have 112."], "first_starts_that_became_something_else_on_PET-MAD": {"CHCHCCH*": 6, "cyclo[CCHCHCH]*": 5, "[CH]1[C]2[CH][CH]12*": 4, "[C]1[CH]2[CH][CH]12*": 1, "others": 1}, "formation_energy_eV": {"reaction": "4 CH4(g) → CHCHCHC* + 6.5 H2(g)", "rev-vdW-DF2": 6.36, "r²SCAN+rVV10": 6.72, "optB88-vdW": 6.33, "RPBE": 7.59, "range": "1.26 eV, 19% of their mean size (0.39 eV without RPBE)", "signs": "agree"}, "in_rev-vdW-DF2": {"bonded": "C to 3 Cu; C to 2 Cu", "bonds_to_the_slab_Å": {"C1–Cu(s)": [1.93, 1.95, 1.96], "C6–Cu(s)": [2.06, 2.06]}, "own_bonds_Å": {"C1–C2": 1.37, "C2–H3": 1.1, "C2–C4": 1.44, "C4–H5": 1.1, "C4–C6": 1.39, "C6–H7": 1.1}, "bader_charge_e": -0.82, "bader_charges_e": {"C1": -0.53, "C2": -0.02, "H3": 0.05, "C4": -0.01, "H5": 0.02, "C6": -0.35, "H7": 0.02}, "work_function_eV": {"clean": 5.02, "with_it": 4.54}, "d_band_centre_of_the_bonded_atoms_when_clean_eV": -2.44, "largest_move_of_a_slab_atom_Å": 0.17, "wavenumbers_cm-1": "87 140 185 280 314 337 372 463 630 701 793 916 973 1159 1196 1252 1343 1462 2956 2988 3010", "poses_and_their_eV_above_it_on_the_structures_mesh": [["C to 3 Cu; C to 2 Cu", 0.0], ["C to 3 Cu; C to 2 Cu", 0.03]], "structure_Å": "C1 0.00 0.00 1.25; C2 -0.41 -0.45 2.48; H3 -0.04 0.08 3.38; C4 -1.28 -1.57 2.71; H5 -1.53 -1.74 3.77; C6 -1.86 -2.43 1.79; H7 -2.50 -3.17 2.28; Cu(s) 0.06 -1.41 -0.09; Cu(s) -1.27 0.89 0.05; Cu(s) 1.32 0.89 0.15; Cu(s) -2.53 -1.40 0.13; Cu(s) -1.24 -3.54 0.16"}, "run_times": ["a search for a fragment's poses with the learned potential PET-MAD (71 atoms): 600 s on 16 vCPUs (Intel Xeon).", "relaxations with a learned potential, and not DFT (71 atoms): 25 s on one shared H100.", "rev-vdW-DF2 relaxation of a slab, 6 runs (64 to 71 atoms): 33 to 211 s each on 16 vCPUs (AMD EPYC, Intel Xeon).", "rev-vdW-DF2 single point on a slab, with a search for lower electronic states, 3 runs (64 to 71 atoms): 61 to 840 s each on 16 vCPUs (AMD EPYC, Intel Xeon).", "r²SCAN+rVV10 single point on a slab, with a search for lower electronic states, 2 runs (64 to 71 atoms): 156 to 199 s each on 16 vCPUs (AMD EPYC).", "optB88-vdW single point on a slab, with a search for lower electronic states, 2 runs (64 to 71 atoms): 51 to 63 s each on 16 vCPUs (AMD EPYC).", "RPBE single point on a slab, with a search for lower electronic states, 2 runs (64 to 71 atoms): 42 to 95 s each on 16 vCPUs (AMD EPYC).", "rev-vdW-DF2 force constants of an adsorbate by finite differences in the DFT code, 2 runs (71 atoms): 290 to 293 s each on 16 vCPUs (AMD EPYC)."]}